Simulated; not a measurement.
{"formula": "Ba4LaCrTi4O15", "space_group": "Cmmm", "property": "electric field gradients and quadrupole couplings", "method": {"name": "r²SCAN+U (U = 1 eV on Cr and 1.4 eV on Ti)", "program": "dft", "known_error": "In our tests on 74 crystals, none a known magnet or with a U, 83 quadrupole couplings lay typically 10% from the measured ones, but small ones can be far off, and in four salts with nearly degenerate d orbitals Fe's Mössbauer splittings were mostly 1.6 to 3 times too large."}, "notes": ["The gradients are for atoms at rest. Vzz is the tensor's principal value of largest size. A coupling is the size of eQVzz/h, for the isotope's tabulated quadrupole moment Q (Stone, IAEA, INDC(NDS)-0833, 2021). A site's number counts its element's sites in the structure's order.", "The gradients are those of the magnetic state, whose order, uneven filling of the orbitals or slight distortion can give a site a gradient or an asymmetry that the structure's symmetry forbids. Where it makes a site's atoms differ, the largest is given. An NQR line leaves out the hyperfine field of that order, which would split it.", "The remaining notes are on the crystal's structure and ground state.", "In our tests on oxides, the gap in r²SCAN with a U missed measured ones by 0.5 eV on average, and was about as often too wide as too narrow.", "r²SCAN+U can choose the wrong magnetic order, or give one to a crystal that really has none."], "caution": "Some of these results are doubtful; see the notes after them.", "structure": {"cell": {"a": 5.635, "b": 28.023, "c": 3.975}, "sites": [["Ba", "4i", 0, 0.1996, 0], ["Ba", "4i", 0, 0.4019, 0], ["La", "2a", 0, 0, 0], ["Cr", "2c", 0.5, 0, 0.5], ["Ti", "4j", 0, 0.098, 0.5], ["Ti", "4j", 0, 0.3006, 0.5], ["O", "2b", 0.5, 0, 0], ["O", "4f", 0.25, 0.25, 0.5], ["O", "4i", 0, 0.0958, 0], ["O", "4i", 0, 0.3004, 0], ["O", "8q", 0.2359, 0.0477, 0.5], ["O", "8q", 0.2496, 0.3511, 0.5]], "relaxed_in": "r²SCAN+U (U = 1 eV on Cr and 1.4 eV on Ti)", "starting_structure": "a calculated one from the Alexandria database"}, "values": {"sites": {"Ba1": {"Vzz_1e21_V_per_m2": 2.09, "asymmetry": 0.04, "isotope": "137Ba", "quadrupole_coupling_size_MHz": 11.9, "highest_NQR_line_MHz": 5.96}, "Ba2": {"Vzz_1e21_V_per_m2": -2.78, "asymmetry": 0.84, "isotope": "137Ba", "quadrupole_coupling_size_MHz": 15.9, "highest_NQR_line_MHz": 8.81}, "La": {"Vzz_1e21_V_per_m2": 4.01, "asymmetry": 0.07, "Vzz_axis": "along a (towards a neighbouring O)", "isotope": "139La", "quadrupole_coupling_size_MHz": 20.0, "highest_NQR_line_MHz": 4.27}, "Cr": {"Vzz_1e21_V_per_m2": -1.43, "asymmetry": 0.89, "isotope": "53Cr", "quadrupole_coupling_size_MHz": 5.18, "highest_NQR_line_MHz": 2.91}, "Ti1": {"Vzz_1e21_V_per_m2": 0.97, "asymmetry": 0.96, "isotope": "49Ti", "quadrupole_coupling_size_MHz": 5.82, "highest_NQR_line_MHz": 1.12}, "Ti2": {"Vzz_1e21_V_per_m2": -0.32, "asymmetry": 0.79, "isotope": "49Ti", "quadrupole_coupling_size_MHz": 1.93, "highest_NQR_line_MHz": 0.386}, "O1": {"Vzz_1e21_V_per_m2": 5.88, "asymmetry": 0.66, "isotope": "17O", "quadrupole_coupling_size_MHz": 3.64, "highest_NQR_line_MHz": 1.02}, "O2": {"Vzz_1e21_V_per_m2": 3.3, "asymmetry": 0.04, "isotope": "17O", "quadrupole_coupling_size_MHz": 2.04, "highest_NQR_line_MHz": 0.613}, "O3": {"Vzz_1e21_V_per_m2": 2.59, "asymmetry": 0.62, "isotope": "17O", "quadrupole_coupling_size_MHz": 1.6, "highest_NQR_line_MHz": 0.452}, "O4": {"Vzz_1e21_V_per_m2": 3.08, "asymmetry": 0.01, "isotope": "17O", "quadrupole_coupling_size_MHz": 1.91, "highest_NQR_line_MHz": 0.572}, "O5": {"Vzz_1e21_V_per_m2": 3.47, "asymmetry": 0.18, "isotope": "17O", "quadrupole_coupling_size_MHz": 2.15, "highest_NQR_line_MHz": 0.64}, "O6": {"Vzz_1e21_V_per_m2": 3.0, "asymmetry": 0.11, "isotope": "17O", "quadrupole_coupling_size_MHz": 1.86, "highest_NQR_line_MHz": 0.556}}}, "ground_state": {"method": "r²SCAN+U", "program": "dft", "energy_above_hull_meV_per_atom": 8, "magnetic_order": "antiferromagnetic"}, "notes_on_the_results": {"notes": ["Where the asymmetry is near 1, Vzz's sign and axis say little."]}, "run_times": {"this_property": ["r²SCAN+U single point with electric field gradients (50 atoms, 72 k-points, spin-polarised): 54 s on 16 vCPUs (AMD EPYC)."]}}